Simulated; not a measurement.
{"step": "H in the O vacancy + H on a nearby anion → the vacancy + H₂, in a cell of charge +2", "site": "a vacancy of O", "place": "0.1 Å into the amorphous Al₂O₃ from interface 1, the upper cation-terminated (001) face of GaAs under Al₂O₃", "stack": "Al₂O₃ on Ga-terminated GaAs(001)", "series": ["the reactions of one O vacancy (at O107, a vacancy of O) in a stack of Al₂O₃ on Ga-terminated GaAs(001), by the reagent"], "model": "The clean cell has 257 atoms and is 11.3 × 11.3 Å in the plane. It repeats 18 Å of GaAs and 13 Å of amorphous Al₂O₃, with no vacuum. The cell is a periodic stack of 18 Å of GaAs(001), at its own r²SCAN lattice in the plane, and 13 Å of amorphous Al₂O₃, of about 3.2 g/cm³. The channel's two faces have 31 Ga–O and 2 Ga–H bonds. The film has just enough oxygen to close every shell. The learned potentials NEP89 and PET-MAD melted the film and cooled it over about 140 ps, with restraints that kept the faces' chosen bonds, the layers and a small dipole, and kept it from crystallising. It was chosen from several such quenches for a clean gap and a weak field in the channel, in r²SCAN. r²SCAN made and undid 24 defects in it, to let it settle, and relaxed its atoms and its period. A real interface has many local structures, and this is only one model.", "method": "Plane-wave PAW DFT in our DFT code, with waves that fade out about a cutoff of 510 eV and end at 561, the one k-point (¼, ¼, ¼) and 0.01 eV of Gaussian smearing. A model of springs sketched routes for this step, with its possible partners and the sides from which they meet. PET-MAD and another learned potential followed those, and proposed 7 routes. The meta-GGA r²SCAN took a single point at each one's top, and relaxed the ends of each, with all atoms free in a fixed lattice. It ran a climbing-image nudged elastic band of five inner images on 4 of them, and the one with about the lowest top is given, with a preference for the named bonds and for low ends. The values in the screened hybrid HSE06 and the double range-separated hybrid HISS are single points on r²SCAN's structures. A charge's periodic images are removed by this study's own solution of Komsa and Pasquarello's model for layered dielectrics. A band edge is the bulk's in the same functional, lined up by the potential in its layer. Every functional's start, top and end were solved with a search for lower electronic states. This is one step at one site of one model, and another mechanism can be lower. The energies have no vibrations, tunnelling or temperature.", "known_errors": "Against 10 measured activation energies of H₂'s reaction with dangling bonds and of the H's loss, with zero-point terms, HSE06 was 0.35 eV off on average (16% of their size). That missed our marks, but beat predicting no change between like cases. The others' mean misses were: HISS 0.36 eV (17%), r²SCAN 0.39 eV (18%). At the Si and Ge of a channel, its barriers counted from H₂ in the gas were on average 0.33 eV too low (21%), and its energies to free an H atom 0.48 eV too high (18%). Some of the measured barriers count from H₂ dissolved in the oxide, which could move that first error by 0.1 eV (6%) either way. Those are all in Si, SiGe, SiC or SiO₂, and no other material's, passivant's or step's energy was checked. In 162 cases drawn at random, a wider search from another seed found a top over 0.1 eV lower in r²SCAN for 11, by up to 1.05 eV (65% of its barrier). In 124 cases, VASP's r²SCAN barrier on the same structures differed by 0.01 eV on average (0.9%).", "notes": ["The hybrids' values are single points on r²SCAN's path.", "In r²SCAN another route's start, with the reactants placed otherwise, lies 0.53 eV under this one's, so the barrier from there is that much higher.", "In HSE06, HISS and r²SCAN the top has a hole in the stack's own bands, or on atoms further from the site. Its energy then may depend on this thin cell, so no barrier or reaction energy uses it.", "In HSE06, HISS and r²SCAN the end has two holes in the stack's own bands, or on atoms further from the site. Its energy then may depend on this thin cell, so no barrier or reaction energy uses it."], "conventions": "The reaction energy is the end's less the start's. Each is this route's own local minimum, with the reactants or the products side by side, and their lowest form can lie well under it. Atoms keep their numbers in the clean stack, but for added ones and the site's own H, which follow those, and z runs across the layers. Each near atom is given in one periodic image, so a bond may cross the cell's edge. An IAO charge is an atom's charge in our DFT code's intrinsic atomic orbitals. This thin cell's gap is wider than the bulk's, so it can hold a carrier on atoms that it would leave in a thick layer.", "bonds_in_r²SCAN": {"broken": ["O135–H259", "Al172–H258"], "formed": ["Ga99–Al172", "O135–Al192", "H258–H259"]}, "paths": {"r²SCAN": {"note": "These energies are of the electronic state that the band followed. With the atoms unmoved, the search for lower states lowered the top by 0.16 eV. Only the start, top and end were searched.", "distance_along_it_angstrom": [0.0, 1.33, 3.26, 4.22, 6.12, 7.67, 8.81], "uncorrected_energy_eV": [0.0, 0.1, 0.6, 0.4, 1.24, 2.15, 2.02], "lengths_angstrom": {"Ga99–Al172": [3.5, 3.72, 4.74, 4.79, 4.14, 2.98, 2.67], "Ga99–H258": [2.28, 2.76, 2.66, 2.49, 2.58, 2.63, 2.51], "Ga100–H258": [2.71, 2.47, 2.26, 2.25, 2.44, 2.72, 2.53], "O135–Al192": [2.6, 2.09, 1.95, 1.96, 1.95, 1.95, 1.94], "O135–H259": [0.98, 1.01, 1.95, 1.95, 1.99, 2.02, 2.64], "Al172–H258": [1.66, 1.69, 3.2, 3.85, 3.92, 4.07, 3.84], "H258–H259": [2.39, 1.45, 0.77, 0.77, 0.76, 0.75, 0.75]}}}, "hydrogen's_vibrations_in_r²SCAN": {"moving_atoms_with_all_others_held": ["H258", "H259"], "harmonic_modes_per_cm": {"start": [679, 753, 818, 1093, 1498, 3354], "top": [216, 369, 384, 518, 638, 4211], "end": [282, 390, 435, 529, 622, 4246]}, "note": "The top's unstable mode needs atoms that are held here, so it isn't among these, and the top's zero-point term keeps a mode too many.", "zero_point_energy_to_add_eV": {"barrier": {"H": -0.115, "D": -0.082}, "reverse_barrier": {"H": -0.01, "D": -0.007}, "reaction_energy": {"H": -0.105, "D": -0.074}}}, "electrons_in_HSE06": {"gap of GaAs, eV": 1.25, "start": {"iao_charges": {"H258": -0.24, "H259": 0.4, "Al172": 1.17, "Ga99": 0.59, "Ga100": 0.68, "O135": -0.76}, "localised orbitals over the valence edge of GaAs": [{"eV": 1.38, "spin": "both", "filling": 0.0, "largest_shares": {"Ga100": 0.12, "As91": 0.06, "Ga99": 0.06, "H258": 0.04}}]}, "top": {"iao_charges": {"H258": 0.02, "H259": 0.04, "Al172": 1.15, "Ga99": 0.42, "Ga100": 0.72, "O135": -0.9}, "hirshfeld_spins": {"Al172": 0.25, "Ga99": 0.21, "As96": 0.14}}, "end": {"iao_charges": {"H258": -0.03, "H259": 0.06, "Al172": 1.06, "Ga99": 0.31, "Ga100": 0.71, "O135": -0.9}}}, "ends_in_r²SCAN": {"start": [{"atom": "H258", "bonds_angstrom": {"Al172": 1.663}}, {"atom": "H259", "bonds_angstrom": {"O135": 0.98}}, {"atom": "Al172", "bonds_angstrom": {"H258": 1.663, "O109": 1.733, "O116": 1.784, "O234": 1.794}, "bond_angles_degrees": [95.8, 103.3, 108.3, 110.5, 115.8, 120.8]}, {"atom": "Ga99", "bonds_angstrom": {"O111": 1.834, "As89": 2.409, "As96": 2.431}, "bond_angles_degrees": [105.8, 113.7, 137.5]}, {"atom": "Ga100", "bonds_angstrom": {"O112": 1.863, "O222": 2.143, "As91": 2.505, "As92": 2.562}, "bond_angles_degrees": [79.9, 85.9, 96.2, 100.3, 158.8, 163.2]}, {"atom": "O135", "bonds_angstrom": {"H259": 0.98, "Al150": 1.814, "Al240": 1.861}, "bond_angles_degrees": [105.8, 106.4, 114.8]}], "end": [{"atom": "H258", "bonds_angstrom": {"H259": 0.747}}, {"atom": "H259", "bonds_angstrom": {"H258": 0.747}}, {"atom": "Al172", "bonds_angstrom": {"O109": 1.755, "O234": 1.794, "O116": 1.815, "Ga99": 2.67}, "bond_angles_degrees": [85.0, 94.4, 103.5, 113.7, 114.3, 136.7]}, {"atom": "Ga99", "bonds_angstrom": {"O111": 1.865, "As96": 2.608, "As89": 2.652, "Al172": 2.67}, "bond_angles_degrees": [86.3, 91.5, 93.4, 102.4, 126.0, 163.0]}, {"atom": "Ga100", "bonds_angstrom": {"O112": 1.873, "O222": 2.013, "As91": 2.561, "As92": 2.664}, "bond_angles_degrees": [83.1, 83.5, 90.6, 100.7, 154.9, 166.4]}, {"atom": "O135", "bonds_angstrom": {"Al150": 1.766, "Al240": 1.79, "Al192": 1.942}, "bond_angles_degrees": [95.6, 107.2, 112.2]}]}, "near_atoms_in_r²SCAN_angstrom": {"start": {"H259": [-0.38, 1.5, 1.54], "H258": [-1.81, 1.21, -0.34], "O135": [-0.47, 0.61, 1.95], "Ga99": [-2.5, -0.81, -1.16], "Ga100": [0.57, 2.4, -0.87], "O110": [0.34, -2.6, 0.66], "Al192": [-1.07, -1.91, 1.76], "O112": [2.04, 2.07, 0.22], "Al150": [1.11, 0.27, 2.76], "O111": [-2.47, -1.47, 0.55], "H115": [2.56, -1.79, -0.3], "O211": [2.46, -0.4, 1.82], "As92": [1.6, 0.68, -2.47], "As89": [-1.06, -2.24, -2.45], "O255": [0.54, -1.63, 2.87], "Ga103": [3.2, -0.7, -1.28], "Al181": [1.97, -2.32, 1.66], "Al172": [-2.8, 2.28, 0.46], "O222": [-0.03, 3.46, 0.89], "Al240": [-1.93, 0.72, 3.1], "O227": [1.61, 2.0, 2.76], "O234": [-2.49, 2.21, 2.23], "Al201": [1.75, 3.37, 1.44], "O189": [-2.06, -1.06, 3.15], "As91": [-0.86, 3.53, -2.59], "O109": [-2.56, 3.95, 0.08], "O241": [1.14, 0.17, 4.58], "O116": [-4.44, 1.58, 0.54], "As96": [-3.97, 0.58, -2.52], "O154": [-1.38, 1.26, 4.69], "Al215": [-1.26, 4.8, 1.21], "Al246": [-4.93, 1.27, 2.28], "Al159": [-3.38, 3.43, 3.27]}, "top, those over 0.1 Å from the start": {"H259": [0.0, 0.0, 0.0], "H258": [0.28, -0.27, -0.64], "O135": [-0.57, 0.17, 1.93], "Ga99": [-2.34, -0.4, -0.93], "Al192": [-1.04, -1.72, 1.82], "Al150": [1.03, 0.25, 2.71], "H115": [2.51, -1.65, -0.41], "As92": [1.68, 0.83, -2.56], "As89": [-1.14, -2.09, -2.37], "O255": [0.63, -1.78, 2.93], "Ga103": [3.21, -0.6, -1.34], "Al181": [1.95, -2.4, 1.76], "O222": [-0.01, 3.55, 0.8], "Al240": [-1.88, 0.61, 3.08], "O227": [1.46, 1.99, 2.78], "O189": [-2.11, -1.18, 3.32], "As96": [-3.96, 0.68, -2.55]}, "end, those over 0.1 Å from the start": {"H259": [0.53, -0.81, -0.26], "H258": [0.3, -0.11, -0.38], "O135": [-0.56, 0.16, 1.95], "Ga99": [-2.18, -0.16, -0.76], "Ga100": [0.47, 2.39, -0.76], "O110": [0.44, -2.64, 0.68], "Al192": [-1.04, -1.72, 1.84], "Al150": [1.04, 0.25, 2.69], "H115": [2.57, -1.66, -0.4], "As92": [1.66, 0.81, -2.55], "As89": [-1.15, -2.04, -2.33], "O255": [0.64, -1.79, 2.93], "Ga103": [3.22, -0.6, -1.34], "Al181": [1.97, -2.42, 1.78], "Al172": [-2.68, 2.17, 0.44], "O222": [-0.01, 3.54, 0.82], "Al240": [-1.87, 0.61, 3.09], "O227": [1.47, 1.99, 2.78], "O234": [-2.43, 2.13, 2.22], "O189": [-2.1, -1.18, 3.34], "Al159": [-3.34, 3.34, 3.24]}}, "other_routes_in_r²SCAN": ["Its top lies 2.04 eV under the given one's, and in it H258–H259 doesn't change as named.", "Its top lies 0.47 eV over the given one's.", "Its top lies 0.07 eV over the given one's."], "run_times": ["r²SCAN relaxation in our DFT code (257 atoms): 99 s on 16 vCPUs (AMD EPYC).", "r²SCAN single point with a search for lower states in our DFT code (257 atoms): 109 s on 32 vCPUs (AMD EPYC).", "sketches of the reaction's routes from a model of springs, 2 runs: 5 to 6 s each on 2 vCPUs (AMD EPYC).", "searches for saddles and their ends with a learned potential, and not DFT, 2 runs (258 atoms): 31 to 55 s each on one shared H100.", "r²SCAN single point in our DFT code, 15 runs (258 atoms): 67 to 172 s each on 16 vCPUs (AMD EPYC, AMD EPYC 9755, AMD EPYC 9R45, Intel Xeon, Intel Xeon 6975P-C).", "r²SCAN relaxation of a reaction's end in our DFT code, 18 runs (258 atoms): 150 to 1,279 s each on 16 vCPUs (AMD EPYC, Intel Xeon, Intel Xeon 6975P-C).", "r²SCAN relaxation of a reaction's end in our DFT code, 6 runs (258 atoms): 18 to 28 s each on one H100.", "search of the reaction's routes with the learned potential PET-MAD, 2 runs (258 atoms): 949 to 1,015 s each on 16 vCPUs (AMD EPYC, Intel Xeon).", "r²SCAN elastic band in our DFT code, 7 runs (258 atoms): 57 to 260 s each on one H100.", "r²SCAN single point with a search for lower states in our DFT code, 3 runs (258 atoms): 15 to 34 s each on one H100.", "HSE06 single point with a search for lower states in our DFT code, 4 runs (257 to 258 atoms): 50 to 79 s each on one H100.", "HISS single point with a search for lower states in our DFT code, 4 runs (257 to 258 atoms): 65 to 289 s each on one H100.", "r²SCAN displacements of hydrogen in our DFT code, 3 runs (258 atoms): 499 to 959 s each on 16 vCPUs (AMD EPYC, Intel Xeon)."]}